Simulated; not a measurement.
{"formula": "Y6MgRh2", "space_group": "Immm", "property": "relaxed structure and formation energy", "method": {"name": "r²SCAN", "program": "dft", "known_error": "On alloys and other crystals with few anions or none in our tests, it missed measured formation enthalpies by 0.05 eV per atom and volumes by 1.5% on average. Its competing phases and elements may have used any of our builds. Put on one zero, their energies agreed within 0.13 meV per atom in nine of ten, but about one magnetic run in fifty ended in another state."}, "notes": ["A learned potential took the relaxation's first steps, and DFT finished it. No distortion of lower symmetry was looked for, except any that an order of spins or orbitals brings, so the crystal may be unstable against one.", "The hull is built from a list of measured and predicted phases of these elements, in the same method. Most of those were relaxed by a learned potential and then loosely by DFT, which in a few left the potential's cell as it was.", "In our tests the cohesive energies of 22 transition metals missed by 0.4 eV per atom on average, and a compound carries its elements' errors in proportion.", "The states at the Fermi level are averaged over about 0.1 eV.", "A label such as Y1 counts that element's sites, in the structure's order.", "The formation energy is relative to hcp Y (ferromagnetic in r²SCAN, unlike the real metal; the moments lower that metal by about 40 meV per Y atom), hcp Mg and fcc Rh.", "Our list of phases has no other structure of this formula, so none was compared."], "structure": {"cell": {"a": 9.454, "b": 9.676, "c": 10.439}, "sites": [["Y", "8l", 0, 0.2002, 0.2359], ["Y", "8m", 0.3098, 0, 0.3245], ["Y", "8n", 0.287, 0.1809, 0], ["Mg", "2a", 0, 0, 0], ["Mg", "2c", 0.5, 0.5, 0], ["Rh", "4g", 0, 0.3279, 0], ["Rh", "4j", 0.5, 0, 0.1287]], "relaxed_in": "r²SCAN", "before_relaxation": {"source": "a calculated one from the Alexandria database", "space_group": "Immm", "cell": {"a": 9.476, "b": 9.609, "c": 10.508}, "sites": [["Y", "8l", 0, 0.1994, 0.2378], ["Y", "8m", 0.3082, 0, 0.3245], ["Y", "8n", 0.2859, 0.1818, 0], ["Mg", "2a", 0, 0, 0], ["Mg", "2c", 0.5, 0.5, 0], ["Rh", "4g", 0, 0.3277, 0], ["Rh", "4j", 0.5, 0, 0.1295]]}}, "values": {"formation_energy_eV_per_atom": -0.469, "energy_above_hull_meV_per_atom": 19, "cohesive_energy_eV_per_atom": 4.62, "band_gap_eV": 0.0, "states_at_fermi_level_per_eV_per_atom": 0.97, "unenhanced_sommerfeld_coefficient_mJ_per_K2_per_mol_of_atoms": 2.28, "density_g_per_cm3": 5.31, "volume_Å3_per_atom": 26.53, "magnetic_order": "none", "dimensions_of_bonding": 3, "is_polar": false, "nearest_neighbours_Å": {"Rh–Rh": 2.69, "Y–Rh": 2.72, "Y–Mg": 3.13}, "neighbours": {"Y1": "2 Rh at 2.75 and 3.23 Å, 2 Mg at 3.13 and 3.37 Å and 8 Y at 3.47 to 3.67 Å", "Y2": "3 Rh (1 at 2.72 and 2 at 3.06 Å), 1 Mg at 3.46 Å and 10 Y at 3.47 to 3.82 Å", "Y3": "3 Rh (2 at 2.99 and 1 at 3.06 Å), 2 Mg at 3.23 and 3.69 Å and 9 Y at 3.50 to 3.82 Å", "Mg1": "8 Y (4 at 3.13 and 4 at 3.23 Å) and 2 Rh at 3.17 Å", "Mg2": "12 Y (4 at 3.37, 4 at 3.46 and 4 at 3.69 Å) [icosahedron]", "Rh1": "8 Y (2 at 2.75 and 6 at 3.06 Å), 1 Mg at 3.17 Å and 1 Rh at 3.33 Å", "Rh2": "1 Rh at 2.69 Å and 8 Y (2 at 2.72, 4 at 2.99 and 2 at 3.23 Å)"}, "lowest_mixture_of_other_formulas": [{"formula": "Y4MgRh", "space_group": "F-43m", "share_of_atoms": 0.667, "formation_energy_eV_per_atom": -0.4, "structure_is_from": "the Materials Project"}, {"formula": "Y5Rh3", "space_group": "P4/ncc", "share_of_atoms": 0.178, "formation_energy_eV_per_atom": -0.737, "structure_is_by_analogy": true}, {"formula": "Y5Rh2", "space_group": "C2/c", "share_of_atoms": 0.156, "formation_energy_eV_per_atom": -0.586, "structure_is_by_analogy": true}], "energy_above_that_mixture_meV_per_atom": 19}, "notes_on_the_results": {"notes": ["The relaxed crystal is itself among the listed phases, one from Alexandria.", "No lower state came from starting with parallel or opposed spins."]}, "run_times": {"relaxation_and_ground_state": ["The learned potential PET-MAD, first guess at the structure, which DFT may not use (18 atoms): 32 s on 4 vCPUs (AMD EPYC).", "r²SCAN single point, 2 runs (18 atoms): 37 s (192 k-points) and 50 s (3×3×3 k-mesh, spin-polarised) on 4 vCPUs (Intel Xeon 6975P-C).", "r²SCAN relaxation (18 atoms, 96 k-points, 5 steps): 50 s on 4 vCPUs (AMD EPYC 9R14).", "r²SCAN single point, 11 runs (18 atoms, 96 k-points, spin-polarised, light settings): 15 to 58 s each on 16 vCPUs (AMD EPYC), summing to 4.8 min.", "r²SCAN single point (18 atoms, 96 k-points, light settings): 27 s on 4 vCPUs (AMD EPYC).", "r²SCAN single point with band energies (18 atoms, 96 k-points, bands at 107 k-points): 76 s on 4 vCPUs (Intel Xeon 6975P-C).", "Together these used 96 vCPU-minutes."]}}